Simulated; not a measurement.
{"formula": "NaCdAs", "space_group": "Pnma", "property": "Seebeck coefficient against doping and temperature", "of": {"carriers": "electrons"}, "method": {"name": "Boltzmann equation at a constant relaxation time, on r²SCAN's bands with spin–orbit coupling", "program": "The DFT code and BoltzTraP2 26.3.1", "known_error": "In our tests on six undoped semimetals at 300 K, it had the wrong sign in four, and missed the measured coefficients by 9 to 177 μV/K. In later tests with the DFT code on ScAs and WSi₂, whose bands overlap by over 1 eV, it had the right signs, and missed their small coefficients by up to 7 μV/K. In our tests on 18 doped crystals with gaps under 1 eV in r²SCAN, it missed 76 measured coefficients by 24 μV/K in the median, and nine in ten by under 100."}, "notes": ["BoltzTraP2 interpolated the bands from 113 k-points that symmetry leaves distinct, and misses further points near the edges by about 7 meV.", "The undoped values hang on the gap, and the coefficient above all on the assumption that electrons and holes have the same relaxation time.", "Each mass is that of one parabolic band with as many electrons and the same conductivity or Seebeck coefficient. Those are of the electrons alone, and count the undoped crystal's own among them.", "The values without an axis are for grains of all orientations side by side.", "While one sign of carrier conducts, the coefficient depends on how the relaxation time changes with energy, and not on its length. The second set of values has scattering in proportion to the density of states, which in doped crystals missed measurements by more, nearly always falling short, and sometimes had the wrong sign.", "Doping only moves the Fermi level in the static crystal's bands, which is crude at 10²¹ per cm³. Phonon drag and polarons are left out, and whether the crystal can be so doped or so heated isn't calculated."], "caution": "Some of these results are doubtful; see the notes after them.", "structure": {"cell": {"a": 7.549, "b": 4.461, "c": 8.071}, "sites": [["Na", "4c", 0.018, 0.25, 0.1741], ["Cd", "4c", 0.1507, 0.25, 0.5749], ["As", "4c", 0.2782, 0.25, 0.8912]], "relaxed_in": "r²SCAN", "starting_structure": "a measured one from the Crystallography Open Database"}, "values": {"net_doping_per_cm3": [1e+18, 1e+19, 1e+20, 1e+21], "seebeck_coefficient_microvolt_per_K": {"300 K": [-68, -40, null, null], "600 K": [-89, -77, null, null], "900 K": [-87, -102, null, null]}, "seebeck_coefficient_with_scattering_by_density_of_states_microvolt_per_K": {"300 K": [6, -4, null, null], "600 K": [-6, -2, null, null], "900 K": [-13, -4, null, null]}, "seebeck_coefficient_by_axis_microvolt_per_K": {"a": {"300 K": [-63, -38, null, null], "600 K": [-78, -73, null, null], "900 K": [-71, -88, null, null]}, "b": {"300 K": [-67, -38, null, null], "600 K": [-85, -75, null, null], "900 K": [-84, -103, null, null]}, "c": {"300 K": [-75, -42, null, null], "600 K": [-103, -81, null, null], "900 K": [-104, -112, null, null]}}, "conductivity_over_relaxation_time_1e18_per_ohm_m_s": {"300 K": [0.7, 3.2, null, null], "600 K": [1.2, 3.1, null, null], "900 K": [2.1, 3.3, null, null]}, "conductivity_over_relaxation_time_by_axis_1e18_per_ohm_m_s": {"a": {"300 K": [0.63, 2.6, null, null], "600 K": [1.0, 2.5, null, null], "900 K": [1.8, 2.6, null, null]}, "b": {"300 K": [0.81, 3.5, null, null], "600 K": [1.3, 3.4, null, null], "900 K": [2.3, 3.6, null, null]}, "c": {"300 K": [0.67, 3.6, null, null], "600 K": [1.2, 3.4, null, null], "900 K": [2.3, 3.6, null, null]}}, "undoped_seebeck_coefficient_microvolt_per_K": {"300 K": -76, "600 K": -80, "900 K": -83}, "undoped_seebeck_coefficient_with_scattering_by_density_of_states_microvolt_per_K": {"300 K": -29, "600 K": -11, "900 K": -14}, "undoped_seebeck_coefficient_by_axis_microvolt_per_K": {"a": {"300 K": -68, "600 K": -67, "900 K": -66}, "b": {"300 K": -77, "600 K": -76, "900 K": -79}, "c": {"300 K": -84, "600 K": -96, "900 K": -100}}, "undoped_conductivity_over_relaxation_time_1e18_per_ohm_m_s": {"300 K": 0.35, "600 K": 1.0, "900 K": 2.0}, "undoped_conductivity_over_relaxation_time_by_axis_1e18_per_ohm_m_s": {"a": {"300 K": 0.33, "600 K": 0.9, "900 K": 1.7}, "b": {"300 K": 0.4, "600 K": 1.2, "900 K": 2.2}, "c": {"300 K": 0.32, "600 K": 1.0, "900 K": 2.2}}, "undoped_carriers_of_each_sign_per_cm3": {"300 K": 3.5e+17, "600 K": 2e+18, "900 K": 5.6e+18}, "fermi_level_above_the_conduction_band_bottom_eV": {"300 K": [0.15, 0.36, null, null], "600 K": [0.18, 0.34, null, null], "900 K": [0.24, 0.33, null, null]}, "conductivity_mass_in_electron_masses": {"300 K": [0.041, 0.087, null, null], "600 K": [0.061, 0.091, null, null], "900 K": [0.086, 0.1, null, null]}, "seebeck_mass_in_electron_masses": {"300 K": [0.024, 0.062, null, null], "600 K": [0.039, 0.062, null, null], "900 K": [0.058, 0.072, null, null]}, "highest_power_factor_over_relaxation_time_1e10_W_per_m_K2_s": {"300 K": 0.51, "600 K": 2.0, "900 K": 5.5}, "doping_at_that_power_factor_per_cm3": {"300 K": 9e+18, "600 K": 3e+19, "900 K": 3e+19}, "seebeck_coefficient_at_that_power_factor_microvolt_per_K": {"300 K": -42, "600 K": -58, "900 K": -92}, "with_a_coefficient_of_at_least_100_microvolt_per_K": {"highest_power_factor_over_relaxation_time_1e10_W_per_m_K2_s": {"900 K": 3.9}, "doping_at_that_power_factor_per_cm3": {"900 K": 1e+19}, "seebeck_coefficient_at_that_power_factor_microvolt_per_K": {"900 K": -100}}, "gap_of_these_bands_eV": 0.0}, "ground_state": {"method": "r²SCAN", "program": "dft", "energy_above_hull_meV_per_atom": 0, "magnetic_order": "none"}, "notes_on_the_results": {"notes": ["The undoped crystal's own electrons and holes change the coefficient by 10 μV/K or more up to 10¹⁸ per cm³ at 600 K and up to 10¹⁹ at 900 K, and the second set's often at heavier doping and lower temperature too. Those values hang on the gap, and on giving electrons and holes the same relaxation time. r²SCAN can close a real gap. HSE06 gives these bands a gap of 0.14 eV.", "The bands have next to no gap or overlap, against a gap of 0.09 eV without spin–orbit coupling. A narrow gap or an overlap can change much with the method, and these results with it.", "Within 0.3 eV of their bottom, the conduction bands have minima at Γ (one valley).", "A null Seebeck coefficient at one doping is where the Fermi level would lie over 0.5 eV beyond the gap, which wasn't calculated.", "The highest power factor is sought among the dopings of 10¹⁷ to 10²¹ per cm³ that give the coefficient the carriers' own sign, and leave the Fermi level within 0.5 eV of the gap. At 600 and 900 K it is still rising at one of those limits. At 300, 600 and 900 K its coefficient is under 100 μV/K in size, so the carriers' own conduction of heat would leave a poor thermoelectric.", "The remaining notes are on the crystal's structure and ground state.", "Learned potentials relaxed some other structures of this formula and put them higher, and DFT didn't calculate them, so one may still be lower.", "In r²SCAN, a gap as narrow as this crystal's is often half the real one, or less."]}, "run_times": {"this_property": ["r²SCAN+SOC single point with band energies, 4 runs (12 atoms, 192 k-points): from 34 s (bands at 36 k-points) to 57 s (bands at 56 k-points) on 16 vCPUs, summing to 2.8 min.", "BoltzTraP2, band interpolation and Boltzmann transport (12 atoms, 8 bands, 113 irreducible k-points): 6 s on 4 vCPUs (AMD EPYC).", "BoltzTraP2, band interpolation and search for valleys (12 atoms, 8 bands, 113 irreducible k-points): 5 s on 4 vCPUs (AMD EPYC).", "Together these used 46 vCPU-minutes."]}}